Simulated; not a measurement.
{"formula": "CdSe2O5", "space_group": "C2/c", "property": "large polarons", "method": {"name": "r²SCAN, by Fröhlich's model and Feynman's solution of it, from the band masses, the Born charges and the vibrations at Γ", "program": "dft", "known_error": "In our tests on six simple semiconductors and halides, the electrons' coupling lay within 20% of the value that follows from measurements in five (listed by Devreese, arXiv:cond-mat/0004497) and was half of it in CuCl (whose measured phonon we took from memory), and holes, edges of d or f bands and compounds of Pb, Bi or Po weren't tested."}, "notes": ["The remaining notes are on the crystal's structure and ground state.", "The gap in r²SCAN is typically 20 to 30% too narrow, by our tests."], "structure": {"cell": {"a": 8.116, "b": 11.36, "c": 6.063, "beta": 119.63}, "sites": [["Cd", "4e", 0, 0.0869, 0.25], ["Se", "8f", 0.1449, 0.3576, 0.1197], ["O", "4e", 0, 0.4149, 0.25], ["O", "8f", 0.1596, 0.0657, 0.6826], ["O", "8f", 0.2002, 0.2212, 0.2302]], "relaxed_in": "r²SCAN", "starting_structure": "a measured one from the Crystallography Open Database"}, "values": {"electron_frohlich_coupling": null, "electron_polaron_binding_meV": null, "electron_polaron_mass_m_e": null, "hole_frohlich_coupling": null, "hole_polaron_binding_meV": null, "hole_polaron_mass_m_e": null, "mean_longitudinal_polar_phonon_meV": null}, "ground_state": {"method": "r²SCAN", "program": "dft", "energy_above_hull_meV_per_atom": 0, "magnetic_order": "none"}, "notes_on_the_results": {"notes": ["A vibration at Γ is too near zero to tell whether the crystal would distort. It lies at 24i cm⁻¹, and its kinetic energy is 74% O, 14% Cd and 12% Se. The model can't be solved with that vibration. ε∞, which doesn't depend on the vibrations, is 3.55."]}, "run_times": {"this_property": ["r²SCAN DFPT Γ-point phonons, permittivity and Born charges with their ground state (16 atoms, 45 k-points, further k-points of its own for the field's response): 36 s on 16 vCPUs (AMD EPYC).", "r²SCAN single point with band energies, 2 runs (16 atoms, 45 k-points): 10 s (bands at 105 k-points) and 28 s (bands at 393 k-points) on 16 vCPUs (AMD EPYC).", "r²SCAN single point with band energies, 2 runs (16 atoms, 45 k-points): 10 s (bands at 1 k-point) and 15 s (bands at 17 k-points) on 4 vCPUs (AMD EPYC).", "Together these used 21 vCPU-minutes."]}}